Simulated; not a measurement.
{"step": "Mo((CH3)3CN)2Cl2* + Zn(C2H5)* → Mo((CH3)3CN)2Cl* + Zn(C2H5)Cl*", "face": "Mo(110)", "about": "Part of a network of reactions for the thermal atomic layer deposition of Mo on itself. The slab was cut from the crystal at rev-vdW-DF2's lattice (a = 3.149 Å), and is 6.7 Å thick, with its lowest 50% of atoms held. In rev-vdW-DF2's tests of this slab with Cl, CO and an adatom, a finer k-mesh than the energies' moved an energy of adsorption by up to 0.03 eV (1.5%), a wider cell (where the site was the same) by 0.02 eV (0.8%), and more held layers by 0.02 eV (0.9%), where the percentages are of those energies' mean size. ", "method": "Plane-wave PAW DFT in our DFT code. rev-vdW-DF2 made the structures and vibrations, from starts that learned potentials proposed, and r²SCAN+rVV10, optB88-vdW and RPBE are single points on those structures. optB88-vdW is close kin to rev-vdW-DF2, so their agreement shows little, and RPBE has no dispersion, so it binds large fragments too weakly. A star marks what is adsorbed. Each fragment is alone in its cell on a clean face, where a film that grows is crowded and rough. Energies are electronic, with no zero-point energy unless they say so. The slab is Mo100, with its lowest 50 atoms held, in a cell of 1.75 nm² by 25 Å, with a dipole correction. Its k-mesh is 2×2 shifted for structures and 3×3 for energies, which are extrapolated from a Gaussian smearing of 0.2 eV. Each energy had a search for lower electronic states. rev-vdW-DF2's also tested for a magnet, and the other methods have spin only where it found one. Wavenumbers are with the slab held still, so by the reduced mass the stretch of a bond to one of its atoms is too low, by up to about half where that atom is much the lighter. Reactants and products are each at their lowest found, and apart, from runs that aren't among those timed here. For a metal complex that any cycle doses, a whole silane, H2, O2, O3 and N2O, that is only among the forms in which it lands from the gas. Atoms count as bonded within 1.22 times the sum of their covalent radii plus 0.1 Å, and hollows of different stacking aren't told apart.", "search": "The learned potential PET-MAD began 36 scans and 80 guesses with the bonds half made, and refined the lowest. A second search began from a low pose of Mo((CH3)3CN)2Cl2* that DFT had relaxed. DFT tried 1 of the lowest paths, and a lower one may exist. Moves between sites and conformers are taken to be faster than the step. One calculator jumped between all these structures, which is the likely cause of any warning on its trajectory's energy.", "known_errors": ["Against 15 barriers of small molecules on Ru, Rh, Ir and NiAl, derived from measurements (three are those of functionals that match molecular beams, one of them RPBE), the mean absolute error was 0.41 eV (46% of the mean size) in rev-vdW-DF2, 0.50 (55%) in r²SCAN+rVV10, 0.35 (39%) in optB88-vdW and 0.16 (18%) in RPBE. On average rev-vdW-DF2 put the 7 from the gas 0.56 eV (77%) too low, the 5 splittings on the surface 0.29 eV (31%) too low and the 3 recombinations 0.28 eV (22%) too high. In rev-vdW-DF2, 29 differences between them of over 0.2 eV (0.87 on average) were 58% off, and 86% had the right sign. So rev-vdW-DF2 missed our pass mark (0.2 eV and 25%, with differences under 50% off and 85% right in sign). RPBE met it. Trends between faces are barely tested. No measured case had a halogen, a precursor or a large ligand, or was on Mo or a silicide.", "In all 26 whole reactions that were checked against tabulated enthalpies (of metal halides, carbonyls and RuO₄), all four methods put the way from the gaseous precursor to the film too far uphill, by a mean 1.6 to 1.9 eV a molecule (47% to 57% of the mean size). Their spread doesn't show this error, and how it's shared among the steps is unknown.", "A random 162 steps were searched again on PET-MAD alone, about three times as hard and from another seed. In rev-vdW-DF2 its top was over 0.1 eV lower (about 14% of a typical barrier) in 24, and that much higher in 11. Only 10 of the lower ones were converged saddles that lead to the products, and those were at most 0.5 eV lower.", "As a test of the program alone, VASP made r²SCAN+rVV10 single points on the same structures for 1099 steps of smaller fragments without spin. Its barriers differed from our DFT code's by a mean 0.004 eV (0.6% of their mean size), and by at most 0.03."], "outcome": "On the lowest proposed path DFT couldn't converge this step's saddle, so the barrier is only an estimate, which may be too high or too low. The top is no stationary point: DFT relaxed it with its reacting coordinates held where PET-MAD's path was highest, and with springs on any other bond within the adsorbate that was about to part. ", "in_rev-vdW-DF2": {"apart": {"Mo((CH3)3CN)2Cl2*": "Mo to 3 Mo; N to 1 Mo (×2); Cl to 3 Mo (×2)", "Zn(C2H5)*": "Zn to 3 Mo", "Mo((CH3)3CN)2Cl*": "Mo to 4 Mo; N to 1 Mo; N to 2 Mo; Cl to 2 Mo"}, "at_the_top": {"bonds_to_the_slab_Å": {"Mo1–Mo(s)": [2.49, 2.51, 2.79, 2.99], "N15–Mo(s)": [2.08, 2.29], "N29–Mo(s)": [2.14, 2.27, 2.43], "Cl30–Mo(s)": [2.57, 2.94], "Cl31–Mo(s)": [2.61, 2.65], "Zn32–Mo(s)": [2.7, 2.73, 3.1, 3.18]}, "own_bonds_Å": {"C2–C6": 1.53, "C6–C7": 1.54, "C6–C11": 1.53, "Mo1–N15": 2.07, "C6–N15": 1.51, "C16–C20": 1.54, "C20–C21": 1.53, "C20–C25": 1.53, "Mo1–N29": 2.12, "C20–N29": 1.51, "Mo1–Cl31": 2.6, "Cl30–Zn32": 2.18, "Zn32–C33": 2.0, "C33–C36": 1.53}, "bader_charge_e": -2.23, "bader_charges_e": {"Mo1": 0.83, "C2": -0.09, "C6": 0.33, "C7": 0.01, "C11": 0.01, "N15": -1.18, "C16": -0.04, "C20": 0.32, "C21": -0.04, "C25": 0.0, "N29": -1.22, "Cl30": -0.62, "Cl31": -0.63, "Zn32": 0.41, "C33": -0.25, "C36": 0.03}, "work_function_eV": {"clean": 4.84, "with_it": 3.79}, "d_band_centre_of_the_bonded_atoms_when_clean_eV": -0.2, "largest_move_of_a_slab_atom_Å": 0.26}}, "notes": ["Zn(C2H5)Cl* has no energy, as it relaxed to Zn(C2H5)* + Cl*.", "Whatever has over nine atoms other than H is in a wider cell than the rest. Each energy is taken against its own cell's clean slab."], "run_times": ["a search for a fragment's poses with the learned potential PET-MAD (131 atoms): 2,173 s on 16 vCPUs (AMD EPYC).", "a search for a step's saddles with the learned potential PET-MAD, 2 runs (139 atoms): 1,637 to 2,813 s each on 16 vCPUs (AMD EPYC, Intel Xeon).", "rev-vdW-DF2 search for a saddle and its ends in our DFT code, with the learned potential PET-MAD choosing the steps (139 atoms): 1,454 s on 16 vCPUs (AMD EPYC).", "rev-vdW-DF2 relaxation of a slab in our DFT code (100 atoms): 112 s on 16 vCPUs (AMD EPYC).", "rev-vdW-DF2 single point on a slab in our DFT code, with a search for lower electronic states, 2 runs (100 atoms): 64 to 610 s each on 16 vCPUs (AMD EPYC).", "r²SCAN+rVV10 single point on a slab in our DFT code, with a search for lower electronic states, 2 runs (100 to 139 atoms): 253 to 476 s each on 16 vCPUs (AMD EPYC, Intel Xeon).", "optB88-vdW single point on a slab in our DFT code, with a search for lower electronic states, 2 runs (100 to 139 atoms): 78 to 379 s each on 16 vCPUs (AMD EPYC, Intel Xeon).", "RPBE single point on a slab in our DFT code, with a search for lower electronic states, 2 runs (100 to 139 atoms): 63 to 94 s each on 16 vCPUs (AMD EPYC).", "a run of our DFT code that needed more memory (139 atoms): 558 s on 16 vCPUs (Intel Xeon).", "rev-vdW-DF2 single point on a slab in our DFT code, with a search for lower electronic states (139 atoms): 633 s on 32 vCPUs (Intel Xeon).", "rev-vdW-DF2 force constants of an adsorbate by finite differences in our DFT code, 7 runs (139 atoms): 1,285 to 3,242 s each on 16 vCPUs (AMD EPYC, Intel Xeon)."]}